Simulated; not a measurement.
{"formula": "CsK3S2", "space_group": "P-4m2", "property": "Bader charges", "method": {"name": "r²SCAN+rVV10, with Bader's analysis of the density", "program": "our DFT code", "known_error": "In our tests on over 100 crystals, our DFT code's and VASP's mean charges of an element differed by 0.01 e in the median, and by about 0.3 e at most, in perchlorates, where our DFT code's match a calculation with all the electrons."}, "notes": ["A Bader charge is not an oxidation state: in a salt it's usually smaller, and in an alloy it also counts how the atoms share the space.", "Our own script averages the atoms' charges, and gives any maximum of the density on a bond between two like atoms of a non-metal or metalloid to those atoms.", "The remaining notes are on the crystal's structure and ground state.", "The gap in r²SCAN+rVV10 is typically 20 to 30% too narrow, by our tests."], "values": {"mean_charges_e": {"Cs": 0.71, "K": 0.79, "S": -1.54}, "mean_basin_volumes_Å3": {"Cs": 39.3, "K": 24.1, "S": 46.1}}, "structure": {"cell": {"a": 5.352, "c": 7.567}, "sites": [["Cs", "1a", 0, 0, 0], ["K", "1b", 0.5, 0.5, 0], ["K", "1c", 0.5, 0.5, 0.5], ["K", "1d", 0, 0, 0.5], ["S", "2g", 0, 0.5, 0.2667]], "relaxed_in": "r²SCAN+rVV10", "starting_structure": "a calculated one from the Open Quantum Materials Database"}, "ground_state": {"method": "r²SCAN+rVV10", "program": "our DFT code", "energy_above_hull_meV_per_atom": 49, "magnetic_order": "none"}, "notes_on_the_results": {"notes": ["The basins leave out 6% of the cell, where the density is under 0.001 electrons per bohr³.", "The remaining notes are on the crystal's structure and ground state.", "Another structure of this formula, one from Alexandria in space group Pmc2_1, lies 34 meV per atom below the crystal."]}, "run_times": {"this_property": ["Our DFT code, r²SCAN+rVV10 single point with Bader charges (6 atoms, 245 k-points): 15 s on 4 vCPUs (Intel Xeon)."]}}